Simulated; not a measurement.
{"formula": "Cs2PuBr4", "space_group": "I4/mmm", "property": "band gap", "method": {"name": "HSE06, without phonons or spin–orbit coupling", "program": "dft", "known_error": "We have no test on such magnets, and in our tests on four magnetic dioxides of actinides HSE06 missed the measured gap by 0.3 eV on average."}, "notes": ["HSE06 with spin–orbit coupling isn't set up here for magnets.", "Spin–orbit coupling, which is left out, splits a partly filled f shell, and may change this gap markedly.", "The remaining notes are on the crystal's structure and ground state.", "A partly filled 5f shell has several states in r²SCAN, and a calculation can end in one that is up to 0.1 eV per atom above the lowest, with another gap and another ranking of the magnetic orders. In our tests, r²SCAN's volumes for metals with moments on plutonium ran from 6% too small to 10% too large. In our tests, r²SCAN put plutonium's dihalides, Pu₂Cl₅ and Pu₂Br₅ 50 to 150 meV per atom below mixtures of the metal and the trihalide. That is doubtful, since a study of the phase diagram of Pu and PuCl₃ found no lower chloride (Los Alamos report LADC-5728).", "The ground state's moments on plutonium are the spins alone, without the orbital moments that spin–orbit coupling brings. The real moments on plutonium, and their order, may be quite different, and in many such metals they vanish.", "DFT can miss strong correlation in the 5f bands of plutonium, so the real states at the Fermi level may be quite different.", "Without a U, r²SCAN+rVV10 can turn an insulating oxide or halide with moments into a metal.", "r²SCAN+rVV10 can give a metal moments that are too large, or that the real one lacks, and can choose the wrong order."], "caution": "Some of these results are doubtful; see the notes after them.", "values": {"band_gap_eV": 0.9, "gap_type": "direct", "valence_top_at": "Γ", "conduction_bottom_at": "Γ", "least_direct_gap_eV": 0.9, "band_gap_with_spin_orbit_eV": null}, "structure": {"cell": {"a": 5.81, "c": 17.871}, "sites": [["Cs", "4e", 0, 0, 0.363], ["Pu", "2a", 0, 0, 0], ["Br", "4c", 0, 0.5, 0], ["Br", "4e", 0, 0, 0.1657]], "relaxed_in": "r²SCAN+rVV10", "starting_structure": "a calculated one from the Alexandria database"}, "ground_state": {"method": "r²SCAN+rVV10", "program": "dft", "energy_above_hull_meV_per_atom": 40, "band_gap_eV": 0.0, "band_gap_with_spin_orbit_eV": 0.0, "magnetic_order": "ferromagnetic", "kind_of_order_is_decided_in_this_method": false}, "notes_on_the_results": {"notes": ["Both edges belong to the majority spin.", "HSE06's state is the lower of two that were found with the d or f orbitals filled differently, by 3 meV per atom.", "The structure was relaxed as a metal's, since r²SCAN+rVV10 leaves it no gap.", "The remaining notes are on the crystal's structure and ground state.", "The magnetic order is undecided, since the lowest states are too close to rank with confidence.", "Spin–orbit coupling takes the ground state's density of states at the Fermi level from 0.07 to 0.47 per eV per atom."]}, "run_times": {"this_property": ["HSE06 single point with band energies (7 atoms, 75 k-points, bands at 7 k-points, spin-polarised): 5.8 min on 16 vCPUs (Intel Xeon).", "HSE06 single point with band energies, 2 runs (7 atoms, 75 k-points, bands at 7 k-points, spin-polarised): 9.7 to 13 min each on 32 vCPUs.", "PBEsol+U single point, 2 runs (7 atoms, 9 k-points, spin-polarised): 7 s each on 4 vCPUs (Intel Xeon).", "PBEsol+U search for the lowest filling of the orbitals (7 atoms, 9 k-points, spin-polarised, light settings): 81 s on 4 vCPUs (Intel Xeon).", "Together these used 14 vCPU-hours."]}}